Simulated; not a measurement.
{"formula": "Nb2CP", "space_group": "P6_3/mmc", "property": "relaxed structure and formation energy", "method": {"name": "r²SCAN", "program": "dft", "known_error": "On compounds other than oxides and halides in our tests, it missed measured formation enthalpies by 0.06 eV per atom and volumes by 1.6% on average. Its competing phases and elements may have used any of our builds. Put on one zero, their energies agreed within 0.13 meV per atom in nine of ten, but about one magnetic run in fifty ended in another state."}, "notes": ["A learned potential took the relaxation's first steps, and DFT finished it. No distortion of lower symmetry was looked for, except any that an order of spins or orbitals brings, so the crystal may be unstable against one.", "The hull is built from a list of measured and predicted phases of these elements, in the same method. Most of those were relaxed by a learned potential and then loosely by DFT, which in a few left the potential's cell as it was.", "In our tests the cohesive energies of 22 transition metals missed by 0.4 eV per atom on average, and a compound carries its elements' errors in proportion.", "The states at the Fermi level are averaged over about 0.1 eV.", "The formation energy is relative to bcc Nb, graphite and black P (measured enthalpies usually start from red P or else from white P, which lies higher).", "Our list of phases has no other structure of this formula, so none was compared."], "structure": {"cell": {"a": 3.305, "c": 11.549}, "sites": [["Nb", "4f", "1/3", "2/3", 0.5996], ["C", "2a", 0, 0, 0], ["P", "2c", "1/3", "2/3", 0.25]], "relaxed_in": "r²SCAN", "before_relaxation": {"source": "a calculated one from the Materials Project", "space_group": "P6_3/mmc", "cell": {"a": 3.32, "c": 11.585}, "sites": [["Nb", "4f", "1/3", "2/3", 0.6], ["C", "2a", 0, 0, 0], ["P", "2c", "1/3", "2/3", 0.25]]}}, "values": {"formation_energy_eV_per_atom": -0.889, "energy_above_hull_meV_per_atom": 11, "cohesive_energy_eV_per_atom": 6.85, "band_gap_eV": 0.0, "states_at_fermi_level_per_eV_per_atom": 0.33, "unenhanced_sommerfeld_coefficient_mJ_per_K2_per_mol_of_atoms": 0.77, "density_g_per_cm3": 6.96, "volume_Å3_per_atom": 13.66, "magnetic_order": "none", "dimensions_of_bonding": 3, "is_polar": false, "nearest_neighbours_Å": {"Nb–C": 2.23, "Nb–P": 2.58}, "neighbours": {"Nb": "3 C at 2.23 Å, 3 P at 2.58 Å and 10 Nb (3 at 2.99, 6 at 3.31 and 1 at 3.47 Å) [NbC₃P₃ octahedron, angles 80 to 96°]", "C": "6 Nb at 2.23 Å", "P": "6 Nb at 2.58 Å"}, "lowest_mixture_of_other_formulas": [{"formula": "Nb3CP2", "space_group": "P6_3/mmc", "share_of_atoms": 0.75, "formation_energy_eV_per_atom": -0.986, "structure_is_from": "our own calculations"}, {"formula": "Nb6C5", "space_group": "C2/m", "share_of_atoms": 0.229, "formation_energy_eV_per_atom": -0.699, "structure_is_from": "the Materials Project"}, {"formula": "C", "share_of_atoms": 0.021}], "energy_above_that_mixture_meV_per_atom": 11}, "measured": ["Measured: density 7.09 g/cm³ (theoretical density from lattice parameters)."], "notes_on_the_results": {"notes": ["Through its 3 C and 3 P, Nb shares a face with 1 Nb, edges with 9 Nb, and corners with 9 Nb (Nb–C/P–Nb 137 to 180°).", "The relaxed crystal is itself among the listed phases, one from the Materials Project, and the Materials Project or the COD lists a sample in its space group.", "No lower state came from starting with parallel spins."]}, "run_times": {"relaxation_and_ground_state": ["r²SCAN single point, 5 runs (8 atoms): from 5 s (363 k-points, spin-polarised, light settings) to 15 s (1,125 k-points) on 4 vCPUs, summing to 37 s.", "r²SCAN relaxation, 2 runs (8 atoms): 10 s (484 k-points, 5 steps) and 11 s (1,125 k-points, 4 steps) on 4 vCPUs.", "r²SCAN single point with band energies (8 atoms, 576 k-points, bands at 184 k-points): 27 s on 4 vCPUs (Intel Xeon Platinum 8375C).", "Together these used 5.7 vCPU-minutes."]}}